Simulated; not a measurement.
{"formula": "CsTaB2O6", "space_group": "Pmn2_1", "property": "point defect", "of": {"defect": "N on O's site", "site": ["O", "2a", 0, 0.4806, 0.7402]}, "method": {"name": "r²SCAN supercell at one k-point, searched from several starting structures in PBEsol, corrected for its size, and set against HSE06's band edges", "program": "VASP 6.6.1, with our DFT code for the band edges and the permittivity, and pydefect 0.10.1 for the correction", "known_error": "Twenty-four acceptors' levels were 0.26 eV from measured ones on average, and mostly too deep; formation energies were 0.5 eV off for Schottky and Frenkel pairs, nearly all in halides, and a like calculation of neutral oxygen vacancies was 0.8 eV off."}, "notes": ["The remaining notes are on the crystal's structure and ground state.", "In a wide-gap oxide of Ti, V, Nb, Ta, Mo or W, the gap in r²SCAN is typically 0 to 15% below the measured edge of absorption, by our tests."], "caution": "Some of these results are doubtful; see the notes after them.", "values": {"host_band_gap_eV": 4.94, "stable_charges": [1, 0, -1], "transition_levels": [{"charges": "+1/0", "above_valence_band_eV": 0.75, "below_conduction_band_eV": 4.18}, {"charges": "0/-1", "above_valence_band_eV": 2.48, "below_conduction_band_eV": 2.45}], "formation_energy_with_fermi_level_at_valence_band_top_eV": {"+1": 1.69, "0": 2.44, "-1": 4.93}, "formation_energy_with_fermi_level_in_mid_gap_eV": 2.44, "growth_for_these_energies": {"favours_the_defect": "most", "chemical_potentials_from_elements_at_0_K_eV": {"N": -1.03, "O": -3.38}, "in_equilibrium_with": ["N₂ gas at 1000 K and 1 bar", "solid Cs₃Ta₅O₁₄ from the Materials Project", "solid BN from the Materials Project", "solid Cs₂B₄O₇ (structure by analogy)"]}, "unpaired_electrons": {"+1": 0, "0": 1, "-1": 0}, "capture_of_a_carrier": {"charge_before": -1, "captures": "hole", "zero_phonon_line_eV": 2.48, "relaxation_energy_eV": 1.35, "mean_phonon_energy_meV": 94, "huang_rhys_factor": null, "classical_barrier_to_nonradiative_capture_eV": 0.24, "emission_peak_if_radiative_eV": 1.14, "emission_width_at_300_K_eV": 0.86}}, "structure": {"cell": {"a": 7.606, "b": 3.91, "c": 9.834}, "sites": [["Cs", "2a", 0, -0.0164, 0], ["Ta", "2a", 0, 0.5592, 0.3852], ["B", "4b", 0.1626, 0.4938, 0.6741], ["O", "2a", 0, 0.0382, 0.3827], ["O", "2a", 0, 0.4806, 0.7402], ["O", "4b", 0.1756, 0.5334, 0.5378], ["O", "4b", 0.1914, 0.5368, 0.2517]], "relaxed_in": "r²SCAN", "starting_structure": "a measured one from the Crystallography Open Database"}, "ground_state": {"method": "r²SCAN", "program": "our DFT code", "energy_above_hull_meV_per_atom": 0, "magnetic_order": "none"}, "notes_on_the_results": {"notes": ["Charges from +1 to −1 were calculated, in a supercell of 80 atoms whose images lie 10.9 Å apart. There, at one mean-value k-point, away from Γ, VASP relaxed eleven defect structures with PBEsol, and then, with r²SCAN, the best at each charge that the defect held. A relaxation stops, often at its first step in the second functional, once it is predicted to gain under 4 meV more in the first or 8 meV in the second, and that gain is counted. One that runs out of steps may have up to 50 meV left. The size correction (after Kumagai and Oba) uses a static permittivity of 10 to 22 by axis. Of three sites it is on the one that is lowest at a charge of −1, by 0.17 and 0.32 eV in PBEsol. Its other charges were started only there, and on another site its levels may differ. Of the four sites that O has, only three were calculated.", "Aligned by the mean electrostatic potential, HSE06's valence-band top lies 0.74 eV below r²SCAN's, and its conduction-band bottom 0.24 eV above r²SCAN's, whose gap is 3.95 eV with the supercell's settings. These values leave out spin–orbit coupling, which narrows the ground state's gap by 0.05 eV. Unless it is said below, a deep level stays put while those edges move, so its depth changes by that edge's shift.", "At a charge of −1, it has 2 B at 1.40 Å, where O had 2 B at 1.40 Å. At a charge of 0, with one unpaired electron and 73% of the atoms' spin on one N, it has 2 B at 1.43 Å, where O had 2 B at 1.40 Å, and lies 0.4 Å off the site. At a charge of +1, it has 2 B at 1.42 to 1.48 Å and 1 O at 1.65 Å, where O had 2 B at 1.40 Å, and lies 0.7 Å off the site.", "At a charge of −1 the defect can capture a hole from the valence-band top, which frees 2.48 eV. The atoms then move, by 4.3 amu^½ Å in mass-weighted distance, and give 1.35 eV to phonons, so the emission peaks at 1.14 eV. Of that relaxation, 0.42 eV is the correction for the cell's size, mostly for the ions' polarisation beyond it. The motion and its forces are only those within the cell. By the forces that set off that motion, the phonons' mean energy is 94 meV, and so the Huang–Rhys factor is 14. That makes the band 0.84 eV wide at half its height in the cold, and 0.86 eV at 300 K. The two states' parabolas cross 0.24 eV up, which is the classical barrier to capture without light. Any error in HSE06's gap passes into these energies. Stiff modes rule the phonons' mean energy, and far softer ones the atoms' motion, so that Huang–Rhys factor can't be trusted. The hole is taken from its band's edge, though by this method it first traps itself in this crystal, by 1.06 eV, which would lower the zero-phonon line by as much. In our tests in GaN, this method's emission peaks were 0.15 to 0.9 eV too low.", "N₂ and O₂ are taken as no richer than at 1000 K and 1 bar, and all else is at 0 K. With the Fermi level less than 0.01 eV below the conduction-band bottom its energy is below zero, so it would form until it had pushed the Fermi level back.", "By this method, the last hole at a charge of +1 is bound hardly more deeply, if at all, than one that traps itself in the perfect crystal, which gains 1.06 eV with its self-interaction avoided. So it may belong or pass to the host, and that charge may not be stable. Only the nearest neighbours are listed, so longer bonds may be left out. In such a compound of Ta, HSE06's gap may be too wide as well as too narrow, and the levels' depths err with it. The edges' error also passes into the formation energies of charged states, and of those with a shallow or localised carrier."]}, "run_times": {"this_property": ["Our DFT code, r²SCAN single point (20 atoms, 36 k-points): 14 s on 4 vCPUs (AMD EPYC).", "Our DFT code, HSE06 single point with band energies (20 atoms, 20 k-points, bands at 3 k-points): 68 s on 16 vCPUs (AMD EPYC).", "Our DFT code, r²SCAN single point with band energies (20 atoms, 72 k-points, bands at 4 k-points): 21 s on 4 vCPUs (AMD EPYC).", "Our DFT code, r²SCAN DFPT Γ-point phonons, permittivity and Born charges with their ground state (20 atoms, 36 k-points, further k-points of its own for the field's response): 64 s on 16 vCPUs (AMD EPYC).", "pydefect, finite-size charge corrections, 11 runs: 2 to 4 s each on 4 vCPUs (AMD EPYC), summing to 30 s.", "Its runs, timed or not, include those on the perfect crystal, and any on an element, but not those behind its hull of competing phases."]}}